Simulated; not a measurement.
{"formula": "Ba4RhSbO8", "space_group": "Cmmm", "property": "point defect", "of": {"defect": "Er on Ba's site", "site": ["Ba", "4i", 0, 0.3535, 0]}, "method": {"name": "HSE06 supercell at one k-point, with the atoms held where r²SCAN left them after a search in PBEsol, and corrected for its size, with the 4f electrons of Er held in the core, as many as Er³⁺ has", "program": "VASP 6.6.1, with our DFT code for the band gap and the permittivities, and pydefect 0.10.1 for the correction", "known_error": "This sort of defect wasn't checked systematically, but donors' levels deeper than 0.1 eV were 0.3 eV from measured ones on average, and anion vacancies' 0.5 eV; any level at which the 4f shell of Er gains or loses an electron is missing, and so is any charge that needs one."}, "notes": ["Charges from +1 to −1 were calculated, in a supercell of 84 atoms whose images lie 11.5 Å apart. There, at one mean-value k-point, away from Γ, VASP relaxed eleven defect structures with PBEsol, and then, with r²SCAN, the best at each charge that the defect held. A relaxation stops, often at its first step in the second functional, once it is predicted to gain under 4 meV more in the first or 8 meV in the second, and that gain is counted. One that runs out of steps may have up to 50 meV left. The size correction (after Kumagai and Oba) uses a static permittivity of 12.8 to 15.8 by axis. Of two sites it is on the one that is lowest at a charge of +1, by 0.24 eV in PBEsol. Its other charges were started only there, and on another site its levels may differ.", "Only the nearest neighbours are listed, so longer bonds may be left out."], "caution": "Some of these results are doubtful; see the notes after them.", "values": {"host_band_gap_eV": 1.84, "stable_charges": [1, 0], "further_charges_may_be_stable": true, "transition_levels": [{"charges": "+1/0", "above_valence_band_eV": null, "below_conduction_band_eV": null}]}, "structure": {"cell": {"a": 5.76, "b": 13.321, "c": 5.76}, "sites": [["Ba", "4i", 0, 0.3535, 0], ["Ba", "4j", 0, 0.144, 0.5], ["Rh", "2a", 0, 0, 0], ["Sb", "2c", 0.5, 0, 0.5], ["O", "4i", 0, 0.158, 0], ["O", "4j", 0, 0.3509, 0.5], ["O", "8o", 0.2535, 0, 0.2576]], "relaxed_in": "r²SCAN", "starting_structure": "a guess, made by putting other elements into another crystal's structure, and relaxing or resizing it with learned potentials"}, "ground_state": {"method": "r²SCAN", "program": "our DFT code", "energy_above_hull_meV_per_atom": 0, "magnetic_order": "none"}, "notes_on_the_results": {"notes": ["VASP then ran HSE06 on two of the defect's structures and on the perfect cell, with the atoms held. Those are the states that were stable in r²SCAN or might become so, and the hybrid hasn't tested any other charge. The valence-band top is the perfect cell's highest level, moved by r²SCAN's step from its k-point to the true top, and the gap of 1.8 eV is HSE06's by our DFT code. These values leave out spin–orbit coupling, which narrows the ground state's gap by 0.02 eV.", "As the Fermi level rises through the gap, the defect's charge goes from +1 to 0. (+1/0) isn't settled: at a charge of 0, not every starting structure settled in the search for a distortion that traps its electron. It isn't known whether the defect can turn negative.", "Counting from the valence-band top, the study from r²SCAN's energies, in the same gap, has (+1/0) not settled.", "At a charge of +1, it has 8 O at 2.22 to 2.84 Å, where Ba had 9 O at 2.60 to 2.88 Å (of which 1 O is now 3.19 Å away), and lies 0.3 Å off the site.", "In HSE06 some of the charge is in a band at a charge of 0, so that state is left out.", "The 4f electrons of Er are held in the core, so any band edge, level or trapping that they would bring is left out. At a charge of −1 the extra electrons spread widely from each of the search's usual starting structures that settled in PBEsol, whose conduction band lies too low. So four distorted starting structures were relaxed again at a k-point where that band lies 0.40 eV higher. None gave a settled structure with those electrons localised in the gap. A DX centre isn't ruled out.", "These further numbers aren't settled. A state at a charge of 0 isn't counted, since some of the charge is in a band. If it is counted, then by HSE06's own states, at +1 and 0, (+1/0) lies 0.01 eV below the conduction-band bottom. The energy of so spread an electron depends on the cell. At its one k-point, the perfect crystal's lowest empty level lies 0.23 eV above the conduction-band bottom, and the electron gains up to 0.10 eV by exchange with itself.", "The remaining notes are on the crystal's structure and ground state.", "In our tests on compounds of Rh, Ir, Pd, Pt or Au with oxygen or a halogen, so narrow a gap in r²SCAN was typically 45 to 65% narrower than HSE06's, which may itself be too wide."]}, "run_times": {"this_property": ["Our DFT code, r²SCAN single point (14 atoms, 48 k-points): 5 s on 4 vCPUs (AMD EPYC).", "Our DFT code, HSE06 single point with band energies (14 atoms, 90 k-points, bands at 4 k-points): 2.3 min on 16 vCPUs (Intel Xeon).", "Our DFT code, r²SCAN single point with band energies (14 atoms, 90 k-points, bands at 4 k-points): 10 s on 4 vCPUs (AMD EPYC).", "Our DFT code, r²SCAN DFPT Γ-point phonons, permittivity and Born charges with their ground state (14 atoms, 200 k-points, further k-points of its own for the field's response): 98 s on 16 vCPUs (AMD EPYC).", "pydefect, finite-size charge corrections, 11 runs: 2 s each on 4 vCPUs, summing to 22 s.", "Its runs, timed or not, include those on the perfect crystal, and the semilocal search for the defect's structures."]}}